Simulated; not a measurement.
{"formula": "Cs2PtCl4", "space_group": "P4/mmm", "property": "Bader charges", "method": {"name": "r²SCAN+rVV10, with Bader's analysis of the density", "program": "our DFT code", "known_error": "In our tests on over 100 crystals, our DFT code's and VASP's mean charges of an element differed by 0.01 e in the median, and by about 0.3 e at most, in perchlorates, where our DFT code's match a calculation with all the electrons."}, "notes": ["A Bader charge is not an oxidation state: in a salt it's usually smaller, and in an alloy it also counts how the atoms share the space.", "Our own script averages the atoms' charges, and gives any maximum of the density on a bond between two like atoms of a non-metal or metalloid to those atoms.", "The values leave out spin–orbit coupling.", "The remaining notes are on the crystal's structure and ground state.", "In our tests on compounds of Rh, Ir, Pd, Pt or Au with oxygen or a halogen, the gap in r²SCAN+rVV10 was typically 30 to 50% narrower than HSE06's, which may itself be too wide.", "With spin–orbit coupling a gap in r²SCAN+rVV10 is usually too narrow, so it needn't be nearer the real one than the gap without."], "structure": {"cell": {"a": 7.274, "c": 4.703}, "sites": [["Cs", "2e", 0, 0.5, 0.5], ["Pt", "1a", 0, 0, 0], ["Cl", "4j", 0.2251, 0.2251, 0]], "relaxed_in": "r²SCAN+rVV10", "starting_structure": "a calculated one from the Materials Project"}, "values": {"mean_charges_e": {"Cs": 0.87, "Pt": 0.56, "Cl": -0.57}, "mean_basin_volumes_Å3": {"Cs": 37.1, "Pt": 26.8, "Cl": 31.1}}, "ground_state": {"method": "r²SCAN+rVV10", "program": "our DFT code", "energy_above_hull_meV_per_atom": 45, "magnetic_order": "none"}, "notes_on_the_results": {"notes": ["The basins leave out 10% of the cell, where the density is under 0.001 electrons per bohr³.", "The remaining notes are on the crystal's structure and ground state.", "The crystal's relaxation began in space group Cmcm with 14 atoms in the primitive cell, and ended within 0.03 Å of the higher symmetry of space group P4/mmm."]}, "run_times": {"this_property": ["Our DFT code, r²SCAN+rVV10 single point with Bader charges (7 atoms, 144 k-points): 13 s on 4 vCPUs (AMD EPYC)."]}}